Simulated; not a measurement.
{"formula": "CaGa2O4", "space_group": "Pna2_1", "property": "point defect", "of": {"defect": "Li on Ca's site", "site": ["Ca", "4a", 0.1796, 0.4933, 0.0482]}, "method": {"name": "DD-RSH-CAM supercell at one k-point, with the atoms held where r²SCAN left them after a search in PBEsol, and corrected for its size", "program": "VASP 6.6.1, with our DFT code for the band gap and the permittivities, and pydefect 0.10.1 for the correction", "known_error": "Four deep acceptors' levels were 0.4 to 1.2 eV deeper than measured."}, "notes": ["This Li has no valence electron left to give once the defect's charge is −1, so at +3 the further holes are on the host's atoms. Only the nearest neighbours are listed, so longer bonds may be left out.", "The remaining notes are on the crystal's structure and ground state.", "The gap in r²SCAN is typically 20 to 30% too narrow, by our tests."], "caution": "Some of these results are doubtful; see the notes after them.", "structure": {"cell": {"a": 10.329, "b": 7.727, "c": 9.133}, "sites": [["Ca", "4a", 0.1144, 0.0027, 0], ["Ca", "4a", 0.1796, 0.4933, 0.0482], ["Ga", "4a", 0.094, 0.6853, 0.6717], ["Ga", "4a", 0.1166, 0.2838, 0.6729], ["Ga", "4a", 0.129, 0.6917, 0.3448], ["Ga", "4a", 0.1517, 0.2399, 0.3458], ["O", "4a", 0.0314, 0.4764, 0.6081], ["O", "4a", 0.0423, 0.2404, 0.8529], ["O", "4a", 0.047, 0.1729, 0.1944], ["O", "4a", 0.0921, 0.1338, 0.5157], ["O", "4a", 0.1798, 0.6578, 0.8443], ["O", "4a", 0.1974, 0.4706, 0.3193], ["O", "4a", 0.2058, 0.7455, 0.5223], ["O", "4a", 0.2037, 0.7946, 0.1789]], "relaxed_in": "r²SCAN", "starting_structure": "a measured one from the Crystallography Open Database"}, "values": {"host_band_gap_eV": 6.75, "stable_charges": [3, 0, -1], "transition_levels": [{"charges": "+3/0", "above_valence_band_eV": 2.0, "below_conduction_band_eV": 4.75}, {"charges": "0/-1", "above_valence_band_eV": 2.56, "below_conduction_band_eV": 4.19}]}, "ground_state": {"method": "r²SCAN", "program": "our DFT code", "energy_above_hull_meV_per_atom": 0, "magnetic_order": "none"}, "notes_on_the_results": {"notes": ["Charges from +3 to −1 were calculated, in a supercell of 112 atoms whose images lie 12.0 Å apart. There, at one mean-value k-point, away from Γ, VASP relaxed 20 defect structures with PBEsol, and then, with r²SCAN, the best at each charge that the defect held. A relaxation stops, often at its first step in the second functional, once it is predicted to gain under 4 meV more in the first or 8 meV in the second, and that gain is counted. One that runs out of steps may have up to 50 meV left. The size correction (after Kumagai and Oba) uses a static permittivity of 10.7 to 12.6 by axis. Of two sites it is on the one that is lowest at a charge of −1, by 0.36 eV in PBEsol. Its other charges were started only there, and on another site its levels may differ.", "VASP then ran DD-RSH-CAM on six of the defect's structures and on the perfect cell, with the atoms held. Those are the states that were stable in r²SCAN or might become so, and the hybrid hasn't tested any other charge. The valence-band top is the perfect cell's highest level, moved by r²SCAN's step from its k-point to the true top, and the gap of 6.7 eV is DD-RSH-CAM's by our DFT code. DD-RSH-CAM's share of exact exchange falls from 100% at short range to 30% at long range, which is the inverse of the crystal's electronic permittivity, and is half way between at 0.3 Å.", "As the Fermi level rises through the gap, the defect's charge goes from +3 to 0, then −1. (+3/0) lies 2.00 eV above the valence-band top and 4.75 eV below the conduction-band bottom. It takes more than one electron at once (negative U), and there the charge +2 lies 0.92 eV higher and +1 lies 1.04 eV higher. (0/−1) lies 2.56 eV above the valence-band top and 4.19 eV below the conduction-band bottom.", "Counting from the valence-band top, the study from r²SCAN's energies, in HSE06's gap of 4.9 eV, has (+3/0) unsettled at 0.47 eV; (0/−1) at 1.71 eV. That puts (0/−1) 3.16 eV below HSE06's conduction-band bottom. That study's energy at a charge of 0 isn't plain r²SCAN's, whose self-interaction tends to spread a carrier. The trapped hole's energy is taken from its orbital, as calculated in the same structure without that carrier.", "At a charge of −1, it has 4 O at 1.97 to 2.38 Å, where Ca had 6 O at 2.26 to 2.63 Å (of which 3 O are now 3.24 to 3.33 Å away), and lies 0.7 Å off the site. At a charge of 0, with one unpaired electron and 91% of the atoms' spin on two O, it has 4 O at 1.95 to 2.27 Å, where Ca had 6 O at 2.26 to 2.63 Å (of which 3 O are now 3.30 to 3.57 Å away), and lies 0.8 Å off the site. At a charge of +3, it has 5 O at 1.93 to 2.63 Å, where Ca had 6 O at 2.26 to 2.63 Å (of which 1 O is now 2.92 Å away), and lies 0.7 Å off the site, and one O atom has moved 1.8 Å off its site, and two O have formed a bond of 1.45 Å.", "At a charge of +3, DD-RSH-CAM leaves a force of 2.2 eV/Å, net of any in the perfect cell, on an atom, so that state might gain up to some tenths of an eV by relaxing. With self-interaction taken out, the study in r²SCAN traps a hole 1.71 eV from the valence-band top, at a charge of 0. Methods can differ by half an eV or more on such a carrier, even on one structure.", "At a charge of +1 at least one starting structure didn't settle, or rearranged the whole cell, and is left out.", "In the study in r²SCAN, the last hole at a charge of +3 is bound hardly more deeply, if at all, than one that traps itself in the perfect crystal, which gains 1.08 eV with its self-interaction avoided. So it may belong or pass to the host, and that charge may not be stable. In our tests on nine oxides of Zn, Cd or main-group metals, DD-RSH-CAM's gap was always wider than the measured one, by 0.7 eV on average. So this gap may be too wide, and levels may lie nearer one edge or both than is given."]}, "run_times": {"this_property": ["Our DFT code, r²SCAN DFPT permittivity and Born charges with their ground state (56 atoms, 3×3×3 k-mesh, further k-points of its own for the field's response): 88 s on 16 vCPUs (AMD EPYC).", "Our DFT code, RPA@r²SCAN dielectric matrix at one q-point with its ground state (56 atoms, 1 k-point, 3,041 empty bands, 100 eV screening cutoff): 2.8 min on 16 vCPUs (AMD EPYC).", "Our DFT code, DD-RSH-CAM single point (56 atoms, 8 k-points): 4.6 min on 32 vCPUs (AMD EPYC).", "Our DFT code, r²SCAN single point (56 atoms, 3×3×3 k-mesh): 32 s on 4 vCPUs (AMD EPYC 9R05).", "Our DFT code, HSE06 single point (56 atoms, 8 k-points): 94 s on 32 vCPUs (AMD EPYC).", "Our DFT code, r²SCAN single point with band energies (56 atoms, 36 k-points, bands at 4 k-points): 30 s on 16 vCPUs (Intel Xeon).", "Our DFT code, r²SCAN DFPT Γ-point phonons, permittivity and Born charges with their ground state (56 atoms, 3×3×3 k-mesh, further k-points of its own for the field's response): 15 min on 16 vCPUs (Intel Xeon).", "pydefect, finite-size charge corrections, 38 runs: 2 to 5 s each on 4 vCPUs, summing to 2.0 min.", "Its runs, timed or not, include those on the perfect crystal, and the semilocal search for the defect's structures."]}}